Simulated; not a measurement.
{"formula": "CuGaSe2", "space_group": "I-42d", "property": "the gap in a hybrid whose share of exact exchange follows the crystal's screening", "method": {"name": "a dielectric-dependent hybrid, starting from the crystal as relaxed in r²SCAN", "program": "dft", "run_in": "DD-r²SCANH with spin–orbit coupling", "in_general": "DD-r²SCANH is r²SCAN with a share 1/ε∞ of exact exchange at every range. Elements beyond Ni bring spin–orbit coupling, except beside some lanthanides. Zero-point motion, narrowing wide gaps by up to 1 eV, is omitted. Allowing for both, over 39 solids (Riemelmoser et al., 2026, Nat. Commun. 17, 8323) its mean error was 0.1 eV for gaps under 4.5 eV and 0.4 above. HSE06 rivals it only below 2 eV. The DFT code gives the permittivity and the levels, and our own scripts find the band edges among them.", "caveats": ["This hybrid has no fitted number, but its authors chose r²SCAN as its base by agreement with measured band gaps, and this crystal may have been among those compared."]}, "notes": ["The DFT code calculated the crystal as relaxed in r²SCAN, with no atom moved, in the dielectric-dependent hybrid DD-r²SCANH, which here is r²SCAN with 10.4% exact exchange at every range."], "structure": {"cell": {"a": 5.608, "c": 11.097}, "sites": [["Cu", "4a", 0, 0, 0], ["Ga", "4b", 0, 0, 0.5], ["Se", "8d", 0.2464, 0.25, 0.125]], "relaxed_in": "r²SCAN", "starting_structure": "a measured one from the Crystallography Open Database"}, "values": {"band_gap_by_DD-r²SCANH_in_eV": 1.2, "excess_of_the_least_direct_gap_over_the_band_gap_by_DD-r²SCANH_in_eV": 0, "electronic_permittivity_by_r²SCAN": 9.61}, "notes_on_the_results": {"notes": ["That share is the inverse of the electronic permittivity, which by perturbation theory in r²SCAN is 9.61, the mean of the principal values 9.55, 9.55 and 9.72.", "Band gap in DD-r²SCANH, with spin–orbit coupling: 1.20 eV, direct, at Γ. Without the coupling the band gap is 1.24 eV."]}, "run_times": {"this_calculation": ["r²SCAN DFPT permittivity and Born charges with their ground state, 2 runs (8 atoms): 7.2 min (245 k-points, 672-point k-mesh for the field's response in a reduced basis) and 8.6 min (864 k-points, 1,728-point k-mesh for the field's response in a reduced basis) on 16 vCPUs (AMD EPYC).", "r²SCAN-based global hybrid single point (8 atoms, 5×5×5 k-mesh): 28 s on 16 vCPUs (Intel Xeon).", "r²SCAN-based global hybrid single point with band energies (8 atoms, 5×5×5 k-mesh, bands at 1 k-point): 92 s on 16 vCPUs (Intel Xeon).", "r²SCAN+SOC single point with band energies (8 atoms, 75 k-points, with a search for the band edges over many further k-points): 49 s on 16 vCPUs (Intel Xeon).", "r²SCAN-based global hybrid+SOC single point (8 atoms, 5×5×5 k-mesh): 4.0 min on 16 vCPUs (Intel Xeon).", "Together these used 6.0 vCPU-hours."]}}